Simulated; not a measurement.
{"formula": "Zr4Ta2In3N3", "space_group": "C2/c", "property": "orbital make-up of the electronic states", "method": {"name": "r²SCAN, with Löwdin's projections of the states", "program": "our DFT code", "known_error": "In our tests on 61 crystals, our DFT code and VASP agreed within 0.05 eV on a centre and 1 point on a share nine times in ten, but another choice of orbitals often changes a share by 10 to 60% of itself, and typically moves a centre by 0.1 eV, or by 0.3 for an early metal's d and 0.7 for a metal's p."}, "notes": ["Our DFT code projects the states on free atoms' orbitals, made orthogonal by Löwdin's method, and our own script averages over energy, so counts and shares are approximate.", "A shell's centre is the mean energy of the middle 80% of its filled states, over all its element's atoms, and its marks are the means around their 10% and 90% points. Its count includes its share of the bonds, so a formally empty shell has one too.", "What a shell has below the lowest energy that is counted, as in the 2s bands of N, O and F, is left out, so its count can be short.", "Energies are from the Fermi level, and states are counted down to −12 eV, or −17 for In 5s. A shell may have gaps between its marks, so its centre is a mean and needn't be a level. Weight in a distant band can pull a mark far out, and the centre too.", "Densities of states are of both spins, and are converged to about 5%, except beside narrow peaks and in dips. Those at the Fermi level are averaged over about 0.1 eV, so beside a steep edge they take in its tail.", "The rest of the states lies in shells that aren't named, such as most elements' outer s, or in no orbital, as between the atoms. Most metals' empty p shells aren't projected on, so their neighbours' counts and shares take in part of that weight.", "These states are calculated without spin–orbit coupling, which would split In 5p and Ta 5d."], "structure": {"cell": {"a": 9.657, "b": 5.581, "c": 15.104, "beta": 102.39}, "sites": [["Zr", "8f", 0.1123, 0.0816, 0.0871], ["Zr", "8f", 0.2201, 0.0846, 0.413], ["Ta", "8f", 0.0579, 0.4154, 0.9206], ["In", "4e", 0, 0.8997, 0.25], ["In", "8f", 0.1581, 0.4255, 0.2496], ["N", "4c", 0.25, 0.25, 0], ["N", "8f", 0.0817, 0.2552, 0.4999]], "relaxed_in": "r²SCAN", "starting_structure": "a calculated one from the Open Quantum Materials Database"}, "values": {"filled_shells": {"Zr 4d": {"electrons_per_atom": 2.8, "centre_eV": -3.02, "lower_mark_eV": -6.6, "upper_mark_eV": -0.6}, "Ta 5d": {"electrons_per_atom": 3.7, "centre_eV": -3.11, "lower_mark_eV": -6.6, "upper_mark_eV": -0.6}, "In 5s": {"electrons_per_atom": 1.1, "centre_eV": -6.1, "lower_mark_eV": -9.0, "upper_mark_eV": -2.9}, "In 5p": {"electrons_per_atom": 2.2, "centre_eV": -3.28, "lower_mark_eV": -7.3, "upper_mark_eV": -1.3}, "N 2p": {"electrons_per_atom": 4.0, "centre_eV": -6.15, "lower_mark_eV": -7.2, "upper_mark_eV": -4.8}}, "states_at_the_fermi_level_per_eV_per_atom": 0.38, "mean_states_per_eV_per_atom_in_ranges_from_the_fermi_level": {"−1.5 to 0 eV": 0.35, "−0.3 to 0 eV": 0.34, "0 to 0.3 eV": 0.48, "0 to 1.5 eV": 0.56}, "shares_at_the_fermi_level_percent": {"Zr 4d": 49, "Ta 5d": 30, "In 5p": 9, "N 2p": 6, "In 5s": 1, "the rest": 5}, "states_at_the_fermi_level_per_eV_per_atom_of_its_element": {"Zr 4d": 0.56, "Ta 5d": 0.69, "In 5s": 0.021, "In 5p": 0.14, "N 2p": 0.089}}, "ground_state": {"method": "r²SCAN", "program": "our DFT code", "energy_above_hull_meV_per_atom": 94, "magnetic_order": "none"}, "notes_on_the_results": {"notes": ["Within 1.5 eV of the Fermi level the density of states, per eV and atom and averaged over about 0.1 eV, is highest (0.70) at +1.40 eV. Within 1.5 eV of the Fermi level it is lowest (0.30) at −1.10 eV."]}, "run_times": {"this_property": ["Our DFT code, r²SCAN single point with density of states (24 atoms, 8×8×8 k-mesh, 14×14×14 k-mesh for the density of states): 11 min on 16 vCPUs (Intel Xeon)."]}}